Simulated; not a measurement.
{"formula": "Ti2SnO6", "space_group": "P-31m", "property": "point defect", "of": {"defect": "F on O's site"}, "method": {"name": "r²SCAN supercell at one k-point, searched from several starting structures in PBEsol, relaxed in VASP, given its energies by single points in our DFT code, corrected for its size, and set against HSE06's band edges", "program": "VASP 6.6.1 for the supercells' structures, with our DFT code for their energies, our DFT code for the band edges and the permittivity, and pydefect 0.10.1 for the correction", "known_error": "Twenty donors' levels were 0.15 eV from measured ones on average, but the seven deeper than 0.1 eV were 0.4 off and the worst 1.4; formation energies were 0.5 eV off for Schottky and Frenkel pairs, nearly all in halides, and a like calculation of neutral oxygen vacancies was 0.8 eV off. All those tests but the oxygen vacancies' had VASP's energies for the supercells, and not our DFT code's. The cells weren't relaxed again in our DFT code, which would usually change the energies only slightly."}, "notes": ["Charges from +1 to −1 were calculated, in a supercell of 72 atoms whose images lie 10.0 Å apart. There, at one mean-value k-point, away from Γ, VASP relaxed ten defect structures with PBEsol, and then, with r²SCAN, the best at each charge that the defect held. A relaxation stops, often at its first step in the second functional, once it is predicted to gain under 4 meV more in the first or 8 meV in the second, and that gain is counted. One that runs out of steps may have up to 50 meV left. The size correction (after Kumagai and Oba) uses a static permittivity of 18 to 58 by axis.", "Only the nearest neighbours are listed, so longer bonds may be left out. In such a compound of Ti, HSE06's gap may be too wide as well as too narrow, and the levels' depths err with it. The edges' error also passes into the formation energies of charged states, and of those with a shallow or localised carrier.", "The remaining notes are on the crystal's structure and ground state.", "The gap in r²SCAN is typically 20 to 30% too narrow, by our tests."], "caution": "Some of these results are doubtful; see the notes after them.", "structure": {"cell": {"a": 5.012, "c": 4.449}, "sites": [["Ti", "2c", "1/3", "2/3", 0], ["Sn", "1b", 0, 0, 0.5], ["O", "6k", 0.3435, 0, 0.2356]], "relaxed_in": "r²SCAN", "starting_structure": "a calculated one from the Alexandria database"}, "values": {"host_band_gap_eV": 3.47, "stable_charges": [1, 0], "further_charges_may_be_stable": true, "transition_levels": [{"charges": "+1/0", "above_valence_band_eV": 3.47, "below_conduction_band_eV": 0.01, "kind": "shallow donor"}], "formation_energy_with_fermi_level_at_valence_band_top_eV": {"+1": -2.91, "0": 0.56}, "formation_energy_with_fermi_level_in_mid_gap_eV": -1.17, "growth_for_these_energies": {"favours_the_defect": "most", "chemical_potentials_from_elements_at_0_K_eV": {"F": -3.56, "O": -2.76}, "in_equilibrium_with": ["the phases into which the crystal would decompose, in its place", "solid SnO₂ from the Materials Project", "solid TiO₂ from the Materials Project", "solid Sn₄OF₆ from the Materials Project", "solid TiSn₆F₁₆ from the Materials Project"]}}, "ground_state": {"method": "r²SCAN", "program": "our DFT code", "energy_above_hull_meV_per_atom": 45, "magnetic_order": "none"}, "notes_on_the_results": {"notes": ["Aligned by the mean electrostatic potential, HSE06's valence-band top lies 0.69 eV below r²SCAN's, and its conduction-band bottom 0.39 eV above r²SCAN's, whose gap is 2.39 eV with the supercell's settings. These values leave out spin–orbit coupling, which hardly changes the ground state's gap. Unless it is said below, a deep level stays put while those edges move, so its depth changes by that edge's shift.", "The formation energies and levels are from single points in our DFT code with r²SCAN, at the same k-point, on the structures that VASP relaxed: the perfect cell's and the defect's at a charge of +1. The elements' energies are our DFT code's too, as the chemical potentials are. The structures, the spins, the orbitals that decide which states count and the band masses are VASP's. So are r²SCAN's own gap and band edges above.", "The level (+1/0) is shallow: no deeper state of its electron was found by a search that began in PBEsol, and a hydrogen-like model with a calculated band mass of 0.87 free-electron masses binds it by under 0.01 eV.", "At a charge of +1, it has 1 Sn at 2.15 Å and 2 Ti at 2.16 Å, where O had 2 Ti at 1.95 Å and 1 Sn at 2.09 Å.", "These energies put the crystal 45 meV per atom above its competing phases of other formulas, so it is taken as level with them, which narrows the chemical potentials' range or fixes them.", "At a charge of −1 the extra electrons spread widely from each of the search's usual starting structures that settled in PBEsol, whose conduction band lies too low. So four distorted starting structures were relaxed again at a k-point where that band lies 0.12 eV higher. None gave a settled structure with those electrons localised in the gap. A DX centre isn't ruled out.", "F₂ and O₂ are taken as no richer than at 1000 K and 1 bar, and all else is at 0 K. With the Fermi level less than 2.91 eV above the valence-band top its energy is below zero, so it would form until it had pushed the Fermi level back."]}, "run_times": {"this_property": ["Our DFT code, r²SCAN single point, 3 runs: from 5 s (9 atoms, 5×5×5 k-mesh) to 55 s (72 atoms, 1 k-point) on 4 vCPUs (Intel Xeon), summing to 81 s.", "Our DFT code, HSE06 single point with band energies (9 atoms, 5×5×5 k-mesh, bands at 5 k-points): 22 s on 16 vCPUs (AMD EPYC).", "Our DFT code, r²SCAN single point with band energies (9 atoms, 252 k-points, bands at 4 k-points): 5 s on 4 vCPUs (Intel Xeon 6975P-C).", "Our DFT code, r²SCAN DFPT Γ-point phonons, permittivity and Born charges with their ground state (9 atoms, 150 k-points, further k-points of its own for the field's response): 42 s on 4 vCPUs (Intel Xeon 6975P-C).", "pydefect, finite-size charge corrections, 11 runs: 2 to 4 s each on 4 vCPUs, summing to 30 s.", "Its runs, timed or not, include those on the perfect crystal, and any on an element, but not those behind its hull of competing phases."]}}